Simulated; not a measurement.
{"formula": "AgCu2SiS4", "space_group": "I-42m", "property": "magnetic ground state among collinear orders", "method": {"name": "r²SCAN", "program": "dft", "known_error": "On metals with no moment on V to Ni or in an f shell in our tests, it told rightly whether a magnet has a net moment or is an antiferromagnet in 4 of 7, gave moments to 7 of 18 that have no magnetic order, and made weak magnets' moments several times too large. Its competing phases and elements may have used any of our builds. Put on one zero, their energies agreed within 0.13 meV per atom in nine of ten, but about one magnetic run in fifty ended in another state."}, "notes": ["The moments are spins alone, and a site's is that within a sphere whose radius is about 0.4 of its atom's shortest bond."], "caution": "Some of these results are doubtful; see the notes after them.", "values": {"magnetic_order": "ferromagnetic", "kind_of_order_is_decided_in_this_method": false, "net_moment_μB_per_formula_unit": 0.72, "magnetisation_T": 0.056, "site_moments_μB": {"Ag": 0.06, "Cu": 0.15, "S": 0.06}, "spin_polarisation_at_fermi_level_percent": -29, "list_of_orders": [{"order": "parallel spins", "energy_meV_per_magnetic_atom": 0}, {"order": "no moments", "energy_meV_per_magnetic_atom": 1.4}]}, "structure": {"cell": {"a": 5.475, "c": 9.971}, "sites": [["Ag", "2a", 0, 0, 0], ["Cu", "4d", 0, 0.5, 0.25], ["Si", "2b", 0, 0, 0.5], ["S", "8i", 0.2209, 0.2209, 0.3709]], "relaxed_in": "r²SCAN", "starting_structure": "a calculated one from the Alexandria database"}, "ground_state": {"method": "r²SCAN", "program": "dft", "energy_above_hull_meV_per_atom": 7}, "notes_on_the_results": {"notes": ["By their coarse meshes of k-points, the list's energies can be several meV off.", "The polarisation is averaged over about 0.1 eV, and is negative since it favours the minority spin.", "The magnetic order is undecided, since the lowest states are too close to rank with confidence. One of them has no moments, and the values are for another. DFT often gives a metal weak moments that the real one lacks, so this one's may not be real.", "This is the lowest state found from nine collinear starts. The list's distances and energies, per Cu, are from rougher runs with fewer k-points, on the structure relaxed from parallel spins. With the full k-points, and relaxed only where that promised a gain, the best other state lies 2.0 meV per Cu higher.", "It isn't a half-metal: the majority spin has a gap of 2.32 eV, but the Fermi level lies 0.17 eV below it."]}}